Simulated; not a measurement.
{"formula": "Ga2S3", "space_group": "Cc", "property": "relaxed structure and ground state", "method": {"name": "rVV10", "program": "VASP 6.6.1", "in_general": "The crystal is relaxed with density functional theory in VASP, a plane-wave PAW code, using rVV10, a nonlocal van der Waals functional, with spin. DFT starts from a learned potential's guess (PET-MAD or PET-OMat) where that lies near the starting structure, and from the starting structure too where the guess goes far. A few collinear magnetic orders are tried wherever a moment survives, and the relaxation keeps the starting symmetry unless such an order lowers it. All this is at 0 K, for perfectly ordered crystals, without zero-point energy, spin–orbit coupling or a Hubbard U. VASP gives the energies, forces and stresses, and our own optimiser moves the atoms and the cell, with the stress corrected for the finite cutoff."}, "structure": {"cell": {"a": 11.249, "b": 6.478, "c": 7.137, "beta": 121.06}, "sites": [["Ga", "4a", 0, 0.0679, 0], ["Ga", "4a", 0.1586, 0.4026, 0.4917], ["S", "4a", 0.0236, 0.4178, 0.1072], ["S", "4a", 0.207, 0.085, 0.6352], ["S", "4a", 0.362, 0.4021, 0.1146]], "relaxed_in": "rVV10", "starting_structure": "a measured one from the Crystallography Open Database", "before_relaxation": {"space_group": "Cc", "cell": {"a": 11.107, "b": 6.395, "c": 7.021, "beta": 121.17}, "sites": [["Ga", "4a", 0, 0.0679, 0], ["Ga", "4a", 0.1581, 0.4023, 0.4905], ["S", "4a", 0.0262, 0.416, 0.1072], ["S", "4a", 0.2053, 0.0861, 0.6318], ["S", "4a", 0.3625, 0.4075, 0.1157]]}}, "values": {"volume_Å3_per_atom": 22.28, "density_g_per_cm3": 3.51, "formation_energy_eV_per_atom": -0.696, "band_gap_eV": 1.43, "least_direct_gap_eV": 1.43, "magnetic_order": "none"}, "measured": ["Measured at 294 K: a = 11.107 Å, b = 6.395 Å, c = 7.021 Å and β = 121.17° (Zeitschrift für Kristallographie - New Crystal Structures 216, 327, 2001; COD 8101056). The relaxed volume is 4.4% larger. In the measured cell, the relaxed fractional coordinates put every atom within 0.04 Å of its measured place."], "notes_on_the_results": {"notes": ["Relaxed Ga₂S₃: space group Cc, 10 atoms in the primitive cell, 22.28 Å³ per atom, 3.51 g/cm³", "Neighbours: Ga1 has 4 S at 2.24 to 2.37 Å [GaS₄ tetrahedron, angles 101 to 117°]. Ga2 has 4 S at 2.24 to 2.37 Å [GaS₄ tetrahedron, angles 104 to 115°]. S1 has 3 Ga (2 at 2.36 and 1 at 2.37 Å). S2 has 2 Ga at 2.24 Å (105° apart). S3 has 3 Ga (2 at 2.35 and 1 at 2.37 Å). The shortest Ga–Ga distance is 3.55 Å.", "Formation energy: −0.696 eV per atom, from α-Ga (space group Cmce) and orthorhombic S₈ (space group Fddd).", "Magnetism: no moments survive from a start with parallel spins.", "Band gap (rVV10): 1.43 eV, direct, at Γ."]}, "run_times": {"this_calculation": ["VASP, rVV10 single point, 2 runs (10 atoms): 49 s (3×3×3 k-mesh, spin-polarised, light settings) and 49 s (100 k-points) on 16 vCPUs.", "The learned potential PET-OMat, finite-difference Hessian to precondition DFT's relaxation (10 atoms): 9 s on 4 vCPUs (Intel Xeon).", "VASP, rVV10 relaxation (10 atoms, 3×3×3 k-mesh, 5 steps): 1.9 min on 16 vCPUs (AMD EPYC).", "VASP, rVV10 single point with band energies (10 atoms, 48 k-points, bands at 113 k-points): 78 s on 16 vCPUs (AMD EPYC).", "Together these used 77 vCPU-minutes."]}}